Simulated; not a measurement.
{"series": "On fluorinated β-Ga₂O₃(010), with 11.6 F per nm², a compound of Al hands one Cl to one Ga atom, and leaves with one of the surface's halogen atoms", "what_changes": "the ligands that stay", "about": "These values are gathered from the members' own records, and the series may have further members that aren't given here. A pair of members is compared in the methods that have both. The methods disagree on it if two put it in opposite orders, each by more than any stated margin, and it's otherwise too close to tell if one is within that margin. Signs are counted likewise. A percentage is null where the mean size is within the margin. Agreement between methods doesn't show that they're right.", "quantities": [{"quantity": "the barrier from the lowest earlier minimum on the surface to the saddle, in eV", "methods_and_checks": ["A model of a step in thermal atomic layer etching. Materials and reagents are varied systematically, so this pair needn't be a known or workable etch. A star marks what is bound to the surface. Each gas is the one written molecule, though some would condense or form dimers, as those of Al and Ga do strongly. Plane-wave PAW DFT on slabs in the DFT code, with no zero-point terms. A learned potential proposed the structures, r²SCAN+rVV10 converged them, and any other method is a single point on those. This sort missed our check against the temperatures at which chlorosilanes begin to exchange Cl for F on fluoride powders, which tests only an order. Over 14 cases, the path's highest point over the free reagent in r²SCAN+rVV10 put 16 of 22 like pairs (73%) in the measured order, where the mark was 75% and chance gives 50%. No other reagent or sort of surface was tested. Si(CH₃)₄, which doesn't react, lay above SiCl₄ on 5 of the 5 fluorides that have both values, where the mark was 5 of 6. No single step's measured barrier was found. RPBE has no dispersion term, so can put a state that dispersion binds, as it does a large adsorbed molecule, far too high. The methods' agreement is therefore also counted without it. A search with twice the effort and another seed led DFT to a highest saddle or a product over 0.1 eV lower in 8 of 28 repeated cases (by up to 1.19 eV), and to another sort of outcome in 3. On bare oxides alone, it found a lower one in 4 of 7. "], "members": [{"member": "AlCl(CH₃)₂", "note": "F* + AlCl(CH₃)₂ → Cl* + AlF(CH₃)₂. Al goes to a terminal F that isn't bonded to that Ga atom. The Al–F bond is already made at the path's start, and its forming may have a barrier. In r²SCAN+rVV10 this path's own products lie 1.4 eV above the saddle. Once the gas had left, the ligand moved to another atom. It's on the prepared surface, which can rebuild to a lower form.", "r²SCAN+rVV10": 0.44, "HSE06-D3(BJ)": 0.45, "rev-vdW-DF2": 0.39, "RPBE": 0.41, "ωB97M-V": 0.36}, {"member": "AlCl₂(CH₃)", "note": "F* + AlCl₂(CH₃) → Cl* + AlFCl(CH₃). Al goes to a bridging F that isn't bonded to that Ga atom. In r²SCAN+rVV10 this path's own products lie 1.3 eV above the saddle. No path was converged up to one of its minima, so a higher saddle may lie there. It's on the prepared surface, which can rebuild to a lower form. Its own record lists a doubt.", "r²SCAN+rVV10": 0.71, "HSE06-D3(BJ)": 0.72, "rev-vdW-DF2": 0.78, "RPBE": 1.04, "ωB97M-V": 0.75}, {"member": "AlCl₃", "note": "F* + AlCl₃ → Cl* + AlFCl₂. Al goes to a bridging F that isn't bonded to that Ga atom. In r²SCAN+rVV10 this path's own products lie 1.2 eV above the saddle. No path was converged up to one of its minima, so a higher saddle may lie there. It's on the prepared surface, which can rebuild to a lower form. Its own record lists a doubt.", "r²SCAN+rVV10": 0.7, "HSE06-D3(BJ)": 0.69, "rev-vdW-DF2": 0.77, "RPBE": 1.03, "ωB97M-V": 0.73}], "agreement": {"margin": 0.03, "all methods but RPBE": {"on_each_member's_sign": {"agree": 3, "disagree": 0}, "on_each_pair's_order": {"agree": 2, "disagree": 0, "too_close_to_tell": 1}}, "all methods": {"on_each_member's_sign": {"agree": 3, "disagree": 0}, "on_each_pair's_order": {"agree": 2, "disagree": 0, "too_close_to_tell": 1}}, "HSE06-D3(BJ) against r²SCAN+rVV10": {"on_each_member's_sign": {"agree": 3, "disagree": 0}, "on_each_pair's_order": {"agree": 2, "disagree": 0, "too_close_to_tell": 1}, "mean_difference": 0.00333, "mean_absolute_difference_as_percent_of_the_mean_size": 1.6, "mean_absolute_difference_in_changes_between_members_as_percent_of_their_mean_size": 7.4}, "rev-vdW-DF2 against r²SCAN+rVV10": {"on_each_member's_sign": {"agree": 3, "disagree": 0}, "on_each_pair's_order": {"agree": 2, "disagree": 0, "too_close_to_tell": 1}, "mean_difference": 0.03, "mean_absolute_difference_as_percent_of_the_mean_size": 10.3, "mean_absolute_difference_in_changes_between_members_as_percent_of_their_mean_size": 44.4}, "ωB97M-V against r²SCAN+rVV10": {"on_each_member's_sign": {"agree": 3, "disagree": 0}, "on_each_pair's_order": {"agree": 2, "disagree": 0, "too_close_to_tell": 1}, "mean_difference": -0.00333, "mean_absolute_difference_as_percent_of_the_mean_size": 8.1, "mean_absolute_difference_in_changes_between_members_as_percent_of_their_mean_size": 44.4}, "RPBE against r²SCAN+rVV10": {"on_each_member's_sign": {"agree": 3, "disagree": 0}, "on_each_pair's_order": {"agree": 2, "disagree": 0, "too_close_to_tell": 1}, "mean_difference": 0.21, "mean_absolute_difference_as_percent_of_the_mean_size": 37.3, "mean_absolute_difference_in_changes_between_members_as_percent_of_their_mean_size": 133.3}}}, {"quantity": "the largest rise on the whole way from the reactants to the products, any desorption included, in eV", "methods_and_checks": ["A model of a step in thermal atomic layer etching. Materials and reagents are varied systematically, so this pair needn't be a known or workable etch. A star marks what is bound to the surface. Each gas is the one written molecule, though some would condense or form dimers, as those of Al and Ga do strongly. Plane-wave PAW DFT on slabs in the DFT code, with no zero-point terms. A learned potential proposed the structures, r²SCAN+rVV10 converged them, and any other method is a single point on those. This sort missed our check against the temperatures at which chlorosilanes begin to exchange Cl for F on fluoride powders, which tests only an order. Over 14 cases, the path's highest point over the free reagent in r²SCAN+rVV10 put 16 of 22 like pairs (73%) in the measured order, where the mark was 75% and chance gives 50%. No other reagent or sort of surface was tested. Si(CH₃)₄, which doesn't react, lay above SiCl₄ on 5 of the 5 fluorides that have both values, where the mark was 5 of 6. No single step's measured barrier was found. RPBE has no dispersion term, so can put a state that dispersion binds, as it does a large adsorbed molecule, far too high. The methods' agreement is therefore also counted without it. A search with twice the effort and another seed led DFT to a highest saddle or a product over 0.1 eV lower in 8 of 28 repeated cases (by up to 1.19 eV), and to another sort of outcome in 3. On bare oxides alone, it found a lower one in 4 of 7. "], "members": [{"member": "AlCl(CH₃)₂", "note": "F* + AlCl(CH₃)₂ → Cl* + AlF(CH₃)₂. Al goes to a terminal F that isn't bonded to that Ga atom. The Al–F bond is already made at the path's start, and its forming may have a barrier. In r²SCAN+rVV10 this path's own products lie 1.4 eV above the saddle. Once the gas had left, the ligand moved to another atom. It's on the prepared surface, which can rebuild to a lower form. In r²SCAN+rVV10 it is the leaving molecule's desorption (with any later settling of the surface), after the exchange, from the most strongly bound state that a separate search found, into which no path was calculated. Along the path alone it's 1.87 eV.", "r²SCAN+rVV10": 2.69, "HSE06-D3(BJ)": 2.48, "rev-vdW-DF2": 2.17, "RPBE": 1.04, "ωB97M-V": 2.58}, {"member": "AlCl₂(CH₃)", "note": "F* + AlCl₂(CH₃) → Cl* + AlFCl(CH₃). Al goes to a bridging F that isn't bonded to that Ga atom. In r²SCAN+rVV10 this path's own products lie 1.3 eV above the saddle. No path was converged up to one of its minima, so a higher saddle may lie there. It's on the prepared surface, which can rebuild to a lower form. In r²SCAN+rVV10 it is the leaving molecule's desorption (with any later settling of the surface), after the exchange, from the most strongly bound state that a separate search found, into which no path was calculated. Along the path alone it's 2.05 eV. Its own record lists a doubt.", "r²SCAN+rVV10": 2.68, "HSE06-D3(BJ)": 2.48, "rev-vdW-DF2": 2.18, "RPBE": 1.04, "ωB97M-V": 2.59}, {"member": "AlCl₃", "note": "F* + AlCl₃ → Cl* + AlFCl₂. Al goes to a bridging F that isn't bonded to that Ga atom. In r²SCAN+rVV10 this path's own products lie 1.2 eV above the saddle. No path was converged up to one of its minima, so a higher saddle may lie there. It's on the prepared surface, which can rebuild to a lower form. In r²SCAN+rVV10 it is the leaving molecule's desorption (with any later settling of the surface), after the exchange, from the most strongly bound state that a separate search found, into which no path was calculated. Along the path alone it's 2.09 eV. Its own record lists a doubt.", "r²SCAN+rVV10": 2.59, "HSE06-D3(BJ)": 2.45, "rev-vdW-DF2": 2.13, "RPBE": 1.11, "ωB97M-V": 2.51}], "agreement": {"margin": 0.03, "all methods but RPBE": {"on_each_member's_sign": {"agree": 3, "disagree": 0}, "on_each_pair's_order": {"agree": 0, "disagree": 0, "too_close_to_tell": 3}}, "all methods": {"on_each_member's_sign": {"agree": 3, "disagree": 0}, "on_each_pair's_order": {"agree": 0, "disagree": 2, "too_close_to_tell": 1}}, "HSE06-D3(BJ) against r²SCAN+rVV10": {"on_each_member's_sign": {"agree": 3, "disagree": 0}, "on_each_pair's_order": {"agree": 0, "disagree": 0, "too_close_to_tell": 3}, "mean_difference": -0.183, "mean_absolute_difference_as_percent_of_the_mean_size": 6.9, "mean_absolute_difference_in_changes_between_members_as_percent_of_their_mean_size": 70.0}, "rev-vdW-DF2 against r²SCAN+rVV10": {"on_each_member's_sign": {"agree": 3, "disagree": 0}, "on_each_pair's_order": {"agree": 2, "disagree": 0, "too_close_to_tell": 1}, "mean_difference": -0.493, "mean_absolute_difference_as_percent_of_the_mean_size": 18.6, "mean_absolute_difference_in_changes_between_members_as_percent_of_their_mean_size": 60.0}, "ωB97M-V against r²SCAN+rVV10": {"on_each_member's_sign": {"agree": 3, "disagree": 0}, "on_each_pair's_order": {"agree": 2, "disagree": 0, "too_close_to_tell": 1}, "mean_difference": -0.0933, "mean_absolute_difference_as_percent_of_the_mean_size": 3.5, "mean_absolute_difference_in_changes_between_members_as_percent_of_their_mean_size": 30.0}, "RPBE against r²SCAN+rVV10": {"on_each_member's_sign": {"agree": 3, "disagree": 0}, "on_each_pair's_order": {"agree": 0, "disagree": 2, "too_close_to_tell": 1}, "mean_difference": -1.59, "mean_absolute_difference_as_percent_of_the_mean_size": 59.9, "mean_absolute_difference_in_changes_between_members_as_percent_of_their_mean_size": 170.0}}}, {"quantity": "the saddle's energy from the gas, in eV", "methods_and_checks": ["A model of a step in thermal atomic layer etching. Materials and reagents are varied systematically, so this pair needn't be a known or workable etch. A star marks what is bound to the surface. Each gas is the one written molecule, though some would condense or form dimers, as those of Al and Ga do strongly. Plane-wave PAW DFT on slabs in the DFT code, with no zero-point terms. A learned potential proposed the structures, r²SCAN+rVV10 converged them, and any other method is a single point on those. This sort missed our check against the temperatures at which chlorosilanes begin to exchange Cl for F on fluoride powders, which tests only an order. Over 14 cases, the path's highest point over the free reagent in r²SCAN+rVV10 put 16 of 22 like pairs (73%) in the measured order, where the mark was 75% and chance gives 50%. No other reagent or sort of surface was tested. Si(CH₃)₄, which doesn't react, lay above SiCl₄ on 5 of the 5 fluorides that have both values, where the mark was 5 of 6. No single step's measured barrier was found. RPBE has no dispersion term, so can put a state that dispersion binds, as it does a large adsorbed molecule, far too high. The methods' agreement is therefore also counted without it. A search with twice the effort and another seed led DFT to a highest saddle or a product over 0.1 eV lower in 8 of 28 repeated cases (by up to 1.19 eV), and to another sort of outcome in 3. On bare oxides alone, it found a lower one in 4 of 7. "], "members": [{"member": "AlCl(CH₃)₂", "note": "F* + AlCl(CH₃)₂ → Cl* + AlF(CH₃)₂. Al goes to a terminal F that isn't bonded to that Ga atom. The Al–F bond is already made at the path's start, and its forming may have a barrier. In r²SCAN+rVV10 this path's own products lie 1.4 eV above the saddle. Once the gas had left, the ligand moved to another atom. It's on the prepared surface, which can rebuild to a lower form.", "r²SCAN+rVV10": -1.97, "HSE06-D3(BJ)": -1.82, "rev-vdW-DF2": -1.6, "RPBE": -0.34, "ωB97M-V": -1.96}, {"member": "AlCl₂(CH₃)", "note": "F* + AlCl₂(CH₃) → Cl* + AlFCl(CH₃). Al goes to a bridging F that isn't bonded to that Ga atom. In r²SCAN+rVV10 this path's own products lie 1.3 eV above the saddle. No path was converged up to one of its minima, so a higher saddle may lie there. It's on the prepared surface, which can rebuild to a lower form. Its own record lists a doubt.", "r²SCAN+rVV10": -1.91, "HSE06-D3(BJ)": -1.82, "rev-vdW-DF2": -1.46, "RPBE": -0.08, "ωB97M-V": -1.8}, {"member": "AlCl₃", "note": "F* + AlCl₃ → Cl* + AlFCl₂. Al goes to a bridging F that isn't bonded to that Ga atom. In r²SCAN+rVV10 this path's own products lie 1.2 eV above the saddle. No path was converged up to one of its minima, so a higher saddle may lie there. It's on the prepared surface, which can rebuild to a lower form. Its own record lists a doubt.", "r²SCAN+rVV10": -1.86, "HSE06-D3(BJ)": -1.79, "rev-vdW-DF2": -1.38, "RPBE": -0.03, "ωB97M-V": -1.74}], "agreement": {"margin": 0.03, "all methods but RPBE": {"on_each_member's_sign": {"agree": 3, "disagree": 0}, "on_each_pair's_order": {"agree": 0, "disagree": 0, "too_close_to_tell": 3}}, "all methods": {"on_each_member's_sign": {"agree": 2, "disagree": 0, "too_close_to_tell": 1}, "on_each_pair's_order": {"agree": 0, "disagree": 0, "too_close_to_tell": 3}}, "HSE06-D3(BJ) against r²SCAN+rVV10": {"on_each_member's_sign": {"agree": 3, "disagree": 0}, "on_each_pair's_order": {"agree": 0, "disagree": 0, "too_close_to_tell": 3}, "mean_difference": 0.103, "mean_absolute_difference_as_percent_of_the_mean_size": 5.4, "mean_absolute_difference_in_changes_between_members_as_percent_of_their_mean_size": 72.7}, "rev-vdW-DF2 against r²SCAN+rVV10": {"on_each_member's_sign": {"agree": 3, "disagree": 0}, "on_each_pair's_order": {"agree": 3, "disagree": 0}, "mean_difference": 0.433, "mean_absolute_difference_as_percent_of_the_mean_size": 22.6, "mean_absolute_difference_in_changes_between_members_as_percent_of_their_mean_size": 100.0}, "ωB97M-V against r²SCAN+rVV10": {"on_each_member's_sign": {"agree": 3, "disagree": 0}, "on_each_pair's_order": {"agree": 3, "disagree": 0}, "mean_difference": 0.08, "mean_absolute_difference_as_percent_of_the_mean_size": 4.2, "mean_absolute_difference_in_changes_between_members_as_percent_of_their_mean_size": 100.0}, "RPBE against r²SCAN+rVV10": {"on_each_member's_sign": {"agree": 2, "disagree": 0, "too_close_to_tell": 1}, "on_each_pair's_order": {"agree": 3, "disagree": 0}, "mean_difference": 1.76, "mean_absolute_difference_as_percent_of_the_mean_size": 92.2, "mean_absolute_difference_in_changes_between_members_as_percent_of_their_mean_size": 181.8}}}, {"quantity": "the adsorption energy, in eV", "methods_and_checks": ["A model of a step in thermal atomic layer etching. Materials and reagents are varied systematically, so this pair needn't be a known or workable etch. A star marks what is bound to the surface. Each gas is the one written molecule, though some would condense or form dimers, as those of Al and Ga do strongly. Plane-wave PAW DFT on slabs in the DFT code, with no zero-point terms. A learned potential proposed the structures, r²SCAN+rVV10 converged them, and any other method is a single point on those. This sort missed our check against the temperatures at which chlorosilanes begin to exchange Cl for F on fluoride powders, which tests only an order. Over 14 cases, the path's highest point over the free reagent in r²SCAN+rVV10 put 16 of 22 like pairs (73%) in the measured order, where the mark was 75% and chance gives 50%. No other reagent or sort of surface was tested. Si(CH₃)₄, which doesn't react, lay above SiCl₄ on 5 of the 5 fluorides that have both values, where the mark was 5 of 6. No single step's measured barrier was found. RPBE has no dispersion term, so can put a state that dispersion binds, as it does a large adsorbed molecule, far too high. The methods' agreement is therefore also counted without it. A search with twice the effort and another seed led DFT to a highest saddle or a product over 0.1 eV lower in 8 of 28 repeated cases (by up to 1.19 eV), and to another sort of outcome in 3. On bare oxides alone, it found a lower one in 4 of 7. "], "members": [{"member": "AlCl(CH₃)₂", "note": "F* + AlCl(CH₃)₂ → Cl* + AlF(CH₃)₂. The gas is bound as an adduct, by its Al to the surface's F. Once the gas had left, the ligand moved to another atom. It's on the prepared surface, which can rebuild to a lower form.", "r²SCAN+rVV10": -2.41, "HSE06-D3(BJ)": -2.27, "rev-vdW-DF2": -1.99, "RPBE": -0.75, "ωB97M-V": -2.32}, {"member": "AlCl₂(CH₃)", "note": "F* + AlCl₂(CH₃) → Cl* + AlFCl(CH₃). The gas is bound as an adduct, by its Al to the surface's F. It's on the prepared surface, which can rebuild to a lower form. Its own record lists a doubt.", "r²SCAN+rVV10": -2.62, "HSE06-D3(BJ)": -2.54, "rev-vdW-DF2": -2.24, "RPBE": -1.13, "ωB97M-V": -2.55}, {"member": "AlCl₃", "note": "F* + AlCl₃ → Cl* + AlFCl₂. The gas is bound as an adduct, by its Al to the surface's F. It's on the prepared surface, which can rebuild to a lower form. Its own record lists a doubt.", "r²SCAN+rVV10": -2.55, "HSE06-D3(BJ)": -2.47, "rev-vdW-DF2": -2.15, "RPBE": -1.06, "ωB97M-V": -2.47}], "agreement": {"margin": 0.03, "all methods but RPBE": {"on_each_member's_sign": {"agree": 3, "disagree": 0}, "on_each_pair's_order": {"agree": 3, "disagree": 0}}, "all methods": {"on_each_member's_sign": {"agree": 3, "disagree": 0}, "on_each_pair's_order": {"agree": 3, "disagree": 0}}, "HSE06-D3(BJ) against r²SCAN+rVV10": {"on_each_member's_sign": {"agree": 3, "disagree": 0}, "on_each_pair's_order": {"agree": 3, "disagree": 0}, "mean_difference": 0.1, "mean_absolute_difference_as_percent_of_the_mean_size": 4.0, "mean_absolute_difference_in_changes_between_members_as_percent_of_their_mean_size": 28.6}, "rev-vdW-DF2 against r²SCAN+rVV10": {"on_each_member's_sign": {"agree": 3, "disagree": 0}, "on_each_pair's_order": {"agree": 3, "disagree": 0}, "mean_difference": 0.4, "mean_absolute_difference_as_percent_of_the_mean_size": 15.8, "mean_absolute_difference_in_changes_between_members_as_percent_of_their_mean_size": 19.0}, "ωB97M-V against r²SCAN+rVV10": {"on_each_member's_sign": {"agree": 3, "disagree": 0}, "on_each_pair's_order": {"agree": 3, "disagree": 0}, "mean_difference": 0.08, "mean_absolute_difference_as_percent_of_the_mean_size": 3.2, "mean_absolute_difference_in_changes_between_members_as_percent_of_their_mean_size": 9.5}, "RPBE against r²SCAN+rVV10": {"on_each_member's_sign": {"agree": 3, "disagree": 0}, "on_each_pair's_order": {"agree": 3, "disagree": 0}, "mean_difference": 1.55, "mean_absolute_difference_as_percent_of_the_mean_size": 61.2, "mean_absolute_difference_in_changes_between_members_as_percent_of_their_mean_size": 81.0}}}, {"quantity": "the reaction energy, in eV", "methods_and_checks": ["A model of a step in thermal atomic layer etching. Materials and reagents are varied systematically, so this pair needn't be a known or workable etch. A star marks what is bound to the surface. Each gas is the one written molecule, though some would condense or form dimers, as those of Al and Ga do strongly. Plane-wave PAW DFT on slabs in the DFT code, with no zero-point terms. A learned potential proposed the structures, r²SCAN+rVV10 converged them, and any other method is a single point on those. This sort missed our check against the temperatures at which chlorosilanes begin to exchange Cl for F on fluoride powders, which tests only an order. Over 14 cases, the path's highest point over the free reagent in r²SCAN+rVV10 put 16 of 22 like pairs (73%) in the measured order, where the mark was 75% and chance gives 50%. No other reagent or sort of surface was tested. Si(CH₃)₄, which doesn't react, lay above SiCl₄ on 5 of the 5 fluorides that have both values, where the mark was 5 of 6. No single step's measured barrier was found. RPBE has no dispersion term, so can put a state that dispersion binds, as it does a large adsorbed molecule, far too high. The methods' agreement is therefore also counted without it. A search with twice the effort and another seed led DFT to a highest saddle or a product over 0.1 eV lower in 8 of 28 repeated cases (by up to 1.19 eV), and to another sort of outcome in 3. On bare oxides alone, it found a lower one in 4 of 7. "], "members": [{"member": "AlCl(CH₃)₂", "note": "F* + AlCl(CH₃)₂ → Cl* + AlF(CH₃)₂. It's on the prepared surface, which can rebuild to a lower form. The surface after is in the lowest form that was found with the ligand on that atom, and not the path's own.", "r²SCAN+rVV10": -0.6, "rev-vdW-DF2": -0.63, "RPBE": -0.43, "HSE06-D3(BJ)": -0.68, "ωB97M-V": -0.6}, {"member": "AlCl₂(CH₃)", "note": "F* + AlCl₂(CH₃) → Cl* + AlFCl(CH₃). It's on the prepared surface, which can rebuild to a lower form. Its own record lists a doubt.", "r²SCAN+rVV10": -0.63, "HSE06-D3(BJ)": -0.7, "rev-vdW-DF2": -0.64, "RPBE": -0.44, "ωB97M-V": -0.63}, {"member": "AlCl₃", "note": "F* + AlCl₃ → Cl* + AlFCl₂. It's on the prepared surface, which can rebuild to a lower form. Its own record lists a doubt.", "r²SCAN+rVV10": -0.62, "HSE06-D3(BJ)": -0.69, "rev-vdW-DF2": -0.63, "RPBE": -0.43, "ωB97M-V": -0.61}], "agreement": {"margin": 0.03, "all methods but RPBE": {"on_each_member's_sign": {"agree": 3, "disagree": 0}, "on_each_pair's_order": {"agree": 0, "disagree": 0, "too_close_to_tell": 3}}, "all methods": {"on_each_member's_sign": {"agree": 3, "disagree": 0}, "on_each_pair's_order": {"agree": 0, "disagree": 0, "too_close_to_tell": 3}}, "rev-vdW-DF2 against r²SCAN+rVV10": {"on_each_member's_sign": {"agree": 3, "disagree": 0}, "on_each_pair's_order": {"agree": 0, "disagree": 0, "too_close_to_tell": 3}, "mean_difference": -0.0167, "mean_absolute_difference_as_percent_of_the_mean_size": 2.7, "mean_absolute_difference_in_changes_between_members_as_percent_of_their_mean_size": null}, "HSE06-D3(BJ) against r²SCAN+rVV10": {"on_each_member's_sign": {"agree": 3, "disagree": 0}, "on_each_pair's_order": {"agree": 0, "disagree": 0, "too_close_to_tell": 3}, "mean_difference": -0.0733, "mean_absolute_difference_as_percent_of_the_mean_size": 11.9, "mean_absolute_difference_in_changes_between_members_as_percent_of_their_mean_size": null}, "ωB97M-V against r²SCAN+rVV10": {"on_each_member's_sign": {"agree": 3, "disagree": 0}, "on_each_pair's_order": {"agree": 0, "disagree": 0, "too_close_to_tell": 3}, "mean_difference": 0.00333, "mean_absolute_difference_as_percent_of_the_mean_size": 0.5, "mean_absolute_difference_in_changes_between_members_as_percent_of_their_mean_size": null}, "RPBE against r²SCAN+rVV10": {"on_each_member's_sign": {"agree": 3, "disagree": 0}, "on_each_pair's_order": {"agree": 0, "disagree": 0, "too_close_to_tell": 3}, "mean_difference": 0.183, "mean_absolute_difference_as_percent_of_the_mean_size": 29.7, "mean_absolute_difference_in_changes_between_members_as_percent_of_their_mean_size": null}}}]}